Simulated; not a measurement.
{"property": "binding energies and charge levels of a defect pair", "host": "polar orthorhombic HfO₂", "formula": "HfO2", "space_group": "Pca2_1", "defect": "Sr on a site of Hf next to Sr on a site of Hf", "symbol": "Sr_Hf–Sr_Hf", "method": "The defects' values and the gaps are calculated by DFT, and not measured. The main ones are the hybrid HSE06's, with PBE0's and r²SCAN's beside them where those were obtained. The program is the DFT code, a plane-wave PAW code, at 420 eV, with one mean-value k-point in each supercell. In every functional the cell is held at r²SCAN's lattice, and the host's sites and the distances between them are r²SCAN's. At each charge r²SCAN relaxed many starts in the small cell (sites, bonds made or broken, spins and random moves), and the best of those in the main cell. HSE06 then relaxed the best few at the charges that might be stable, with further starts where a carrier might settle on one atom. PBE0, whose gap is wider, relaxed HSE06's lowest states again. Charged cells have Kumagai and Oba's correction (Phys. Rev. B 89, 195205), by our own code, with the static permittivity. Band edges are the perfect crystal's in the same functional, a hybrid's from a coarse mesh plus r²SCAN's change to a fine one, and they aren't shifted to the measured gap. As a check of the size, r²SCAN's lowest structures were relaxed again in the large cell. There is no spin–orbit coupling, dispersion term or vibrational energy. Each run's spin is collinear and fixed. Open shells with no net spin were tried only on dangling bonds in a covalent crystal, or where some moments had turned over by themselves. Holes on separate anions were mostly tried only with parallel spins, so their net spin is undecided.", "known_error": "Against 60 measured levels of pairs, most of them in Si and none a deep one in an oxide, this method's HSE06 missed by 0.09 eV on average and by at most 0.42, so close levels or spins may be in the wrong order, and 14 of the 60 came out metastable or at or beyond a band's edge. Against 18 measured binding energies HSE06 missed by 0.21 eV on average and by at most 0.74, nearly always binding too strongly. Other functionals' values weren't checked against measurements. Levels in wide-gap oxides and nitrides are probably less sure, since they move with the share of exact exchange. The large cell moved about 95% of r²SCAN's levels and bindings by 0.09 eV or less, though it tends to move a layered host's further. Searching 61 defects again, with three times the random moves, found a lower state in HSE06 for 5 of them, by 0.2 to 0.5 eV, and at 7 of 183 stable charges.", "definitions": "The two parts are nearest neighbours of their kinds of site, and an interstitial lies beside its partner or on an atom beside it. A binding energy is the separate parts' energy less the pair's, so it's positive where they attract. At a fixed charge the parts share it in the cheapest way that their counted states allow, which may leave a hole (h⁺) or an electron (e⁻) to the crystal. At a given Fermi level each has its own stable charge, and electrons come and go at that level. A neutral defect is the lowest of its neutral state and its charged ones with their carriers given to the crystal, at the band's edge or self-trapped. Each charge has the lowest sites, shape and spin that were found for it, so a level may join states on unlike sites. Levels are thermodynamic. Stable charges, structures and unlabelled values are HSE06's. A level at or just beyond an edge is of a localised state, and may lie inside the real gap, above all where HSE06's is too narrow. Another functional's values are for the same charges, from its own valence band, and may lie outside its own gap. They're left out where no such state was obtained in it, or its lowest isn't counted. A state isn't counted if a carrier has over 30% of its weight spread on the far half of the atoms, so shallow, hydrogen-like levels are missing, and such a donor or acceptor shows as charged across the gap. Nor is one in which the host breaks down at an extreme charge, by joining its anions with more holes than the parts bring or by further atoms leaving their sites, though most that have a milder charge's shape do count, as do most pairs with v_O at +2. Such states weren't searched in full. A state's energy is its cell's less the perfect cell's, with its electrons exchanged at the valence band's top and no reservoir for its atoms. Its nearest atoms are in Å from its middle. An atom's moment is the spin in its share of the cell, which can be a neighbour's dangling bond's. A small v is a vacancy.", "notes_with_values_in_HSE06_unless_they_name_another_method": ["At charges of +5 and above the search is much less sure in this polar host. In HSE06, like defects in polar HfO₂ and Hf₀.₅Zr₀.₅O₂ differed there by up to 2 eV.", "Some of these results are doubtful; see the notes after them."], "band_gap_eV": {"HSE06": 6.08, "PBE0": 6.85, "r2SCAN": 4.94}, "binding_energies": {"at_fixed_charge": [{"reaction": "Sr_Hf(+1) + Sr_Hf(+1) → Sr_Hf–Sr_Hf(+2)", "doubt": "Undecided, since in HSE06 it would move by -0.5 eV with the rearranged states that aren't counted.", "binding_eV": {"HSE06": 0.12, "PBE0": 0.12, "r2SCAN": 0.13, "r2SCAN_in_the_large_cell": -0.03}}, {"reaction": "Sr_Hf(0) + Sr_Hf(0) → Sr_Hf–Sr_Hf(0)", "binding_eV": {"HSE06": 0.24, "PBE0": 0.25, "r2SCAN": 0.55, "r2SCAN_in_the_large_cell": 0.54}}, {"reaction": "Sr_Hf(-1) + Sr_Hf(0) → Sr_Hf–Sr_Hf(-1)", "binding_eV": {"HSE06": 0.62, "PBE0": 0.62, "r2SCAN": 0.55, "r2SCAN_in_the_large_cell": 0.57}}, {"reaction": "Sr_Hf(-2) + Sr_Hf(0) → Sr_Hf–Sr_Hf(-2)", "binding_eV": {"HSE06": 0.56, "PBE0": 0.56, "r2SCAN": 0.5, "r2SCAN_in_the_large_cell": 0.53}}, {"reaction": "Sr_Hf(-2) + Sr_Hf(-2) → Sr_Hf–Sr_Hf(-4)", "binding_eV": {"HSE06": -0.61, "PBE0": -0.6, "r2SCAN": -0.55, "r2SCAN_in_the_large_cell": -0.56}}], "by_fermi_level_in_HSE06": [{"fermi_level": "the host's own trapped hole's", "reaction": "Sr_Hf(+2) + Sr_Hf(+2) + 2 e⁻ → Sr_Hf–Sr_Hf(+2)", "doubt": "Undecided, since in HSE06 it would move by -1.2 eV with the rearranged states that aren't counted.", "binding_eV": {"HSE06": -0.4}}, {"fermi_level": "mid-gap", "reaction": "Sr_Hf(-2) + Sr_Hf(-2) → Sr_Hf–Sr_Hf(-4)", "binding_eV": {"HSE06": -0.61}}, {"fermi_level": "the conduction band's bottom", "reaction": "Sr_Hf(-2) + Sr_Hf(-2) → Sr_Hf–Sr_Hf(-4)", "binding_eV": {"HSE06": -0.61}}], "between_neutral_defects_in_HSE06": {"binding_eV": {"HSE06": 0.24}, "with_their_carriers_in_the_crystal": []}}, "stable_charges_in_HSE06": [2, 0, -1, -2, -4], "charge_transition_levels": [{"transition": "(+2/0)", "above_valence_band_eV": {"HSE06": 0.65, "PBE0": 1.03, "r2SCAN": -0.14, "r2SCAN_in_the_large_cell": -0.21}, "below_conduction_band_in_HSE06_eV": 5.44}, {"transition": "(0/-1)", "above_valence_band_eV": {"HSE06": 0.92, "PBE0": 1.3, "r2SCAN": 0.29, "r2SCAN_in_the_large_cell": 0.28}, "below_conduction_band_in_HSE06_eV": 5.17}, {"transition": "(-1/-2)", "above_valence_band_eV": {"HSE06": 1.14, "PBE0": 1.53, "r2SCAN": 0.46, "r2SCAN_in_the_large_cell": 0.46}, "below_conduction_band_in_HSE06_eV": 4.94}, {"transition": "(-2/-4)", "above_valence_band_eV": {"HSE06": 1.77, "PBE0": 2.15, "r2SCAN": 0.88, "r2SCAN_in_the_large_cell": 0.91}, "below_conduction_band_in_HSE06_eV": 4.32}], "levels_of_metastable_charges_between": [{"transition": "(+2/+1)", "above_valence_band_eV": {"HSE06": 0.67, "r2SCAN": 0.07}, "below_conduction_band_in_HSE06_eV": 5.42}, {"transition": "(+1/0)", "above_valence_band_eV": {"HSE06": 0.62, "r2SCAN": -0.35}, "below_conduction_band_in_HSE06_eV": 5.46}, {"transition": "(-2/-3)", "above_valence_band_eV": {"HSE06": 1.95, "r2SCAN": 0.88}, "below_conduction_band_in_HSE06_eV": 4.14}, {"transition": "(-3/-4)", "above_valence_band_eV": {"HSE06": 1.58, "r2SCAN": 0.88}, "below_conduction_band_in_HSE06_eV": 4.5}], "parts_alone": {"Sr_Hf": {"stable_charges_in_HSE06": [2, 1, 0, -2], "charge_transition_levels": [{"transition": "(+2/+1)", "above_valence_band_eV": {"HSE06": 0.56, "PBE0": 0.94, "r2SCAN": -0.04, "r2SCAN_in_the_large_cell": -0.04}, "below_conduction_band_in_HSE06_eV": 5.53}, {"transition": "(+1/0)", "above_valence_band_eV": {"HSE06": 0.71, "PBE0": 1.09, "r2SCAN": 0.07, "r2SCAN_in_the_large_cell": 0.08}, "below_conduction_band_in_HSE06_eV": 5.37}, {"transition": "(0/-2)", "above_valence_band_eV": {"HSE06": 1.18, "PBE0": 1.57, "r2SCAN": 0.35, "r2SCAN_in_the_large_cell": 0.36}, "below_conduction_band_in_HSE06_eV": 4.9}], "levels_of_metastable_charges_between": [{"transition": "(0/-1)", "above_valence_band_eV": {"HSE06": 1.29, "PBE0": 1.67, "r2SCAN": 0.29, "r2SCAN_in_the_large_cell": 0.31}, "below_conduction_band_in_HSE06_eV": 4.79}, {"transition": "(-1/-2)", "above_valence_band_eV": {"HSE06": 1.08, "PBE0": 1.46, "r2SCAN": 0.42, "r2SCAN_in_the_large_cell": 0.42}, "below_conduction_band_in_HSE06_eV": 5.01}]}}, "states": [{"method": "HSE06", "charge": 2, "stable_for_fermi_levels_eV": [0.0, 0.65], "net_spin_μB": 2, "structure": "One Sr lies on a 7-fold site of Hf, with 8 O at 2.34 to 2.70 Å. One Sr lies 0.31 Å from a 7-fold site of Hf, with 8 O at 2.37 to 2.75 Å. Those two atoms are 3.76 Å apart. Of the host's other atoms, these have drawn together: Hf–O from 3.25 to 2.27 Å, O–O from 2.52 to 1.45 Å, O–Hf from 3.43 to 2.76 Å, Hf–O from 3.25 to 2.21 Å and O–O from 2.52 to 1.45 Å. Its largest moments, in μB, are 0.77 on O, 0.57 on O and 0.39 on O.", "energy_eV": {"HSE06": 24363.899}, "of_which_Kumagai_Oba_correction_eV": -0.17, "nearest_atoms": ["Sr 1.30 1.36 0.07", "Sr -1.30 -1.36 -0.07", "O -0.02 0.02 1.47", "O -0.07 0.21 -1.46", "O 0.68 -2.30 -0.94", "O 3.25 2.36 -0.87", "O -2.69 0.03 1.33", "O -2.85 -0.07 -1.42", "O 2.81 -0.13 1.34", "O -0.31 -2.37 1.97", "O 2.70 -0.26 -1.33", "O -2.35 -3.67 -0.86", "O 0.31 3.70 -0.79", "O 2.09 2.17 2.51", "O -0.33 2.73 1.73", "O -2.95 -2.64 1.72", "O 3.29 2.25 4.32"], "next_state_found": {"method": "HSE06", "higher_by_eV": {"HSE06": 0.22}, "net_spin_μB": 4, "structure": "One Sr lies on a 7-fold site of Hf, with 8 O at 2.33 to 3.09 Å. One Sr lies on a 7-fold site of Hf, with 7 O at 2.32 to 2.54 Å. Those two atoms are 3.61 Å apart. Of the host's other atoms, these have drawn together: Hf–O from 3.25 to 2.56 Å and O–O from 2.72 to 1.45 Å. Its largest moments, in μB, are 0.71 on O, 0.65 on O, 0.55 on O, 0.50 on O, 0.46 on O and 0.42 on O."}}, {"method": "HSE06", "charge": 1, "stable_for_fermi_levels_eV": null, "net_spin_μB": 1, "structure": "One Sr lies on a 7-fold site of Hf, with 8 O at 2.36 to 2.80 Å. One Sr lies 0.32 Å from a 7-fold site of Hf, with 8 O at 2.37 to 2.74 Å. Those two atoms are 3.77 Å apart. Of the host's other atoms, these have drawn together: Hf–O from 3.25 to 2.29 Å, O–O from 2.52 to 1.45 Å, Hf–O from 3.25 to 2.23 Å and O–O from 2.52 to 1.45 Å. Its largest moments, in μB, are 0.77 on O.", "energy_eV": {"HSE06": 24364.569}, "of_which_Kumagai_Oba_correction_eV": -0.17}, {"method": "HSE06", "charge": 0, "stable_for_fermi_levels_eV": [0.65, 0.92], "net_spin_μB": 2, "structure": "One Sr lies on a 7-fold site of Hf, with 8 O at 2.31 to 3.09 Å. One O lies between the sites, with 1 O at 1.45 Å, 2 Hf at 2.10 to 2.55 Å and 2 Sr at 2.39 to 2.48 Å. One Sr lies on a 7-fold site of Hf, with 8 O at 2.31 to 3.01 Å. A 3-fold site of O is empty, 1.95 Å from the Sr, 1.02 Å from the O and 2.13 Å from the Sr. Its largest moments, in μB, are 0.61 on O, 0.52 on O, 0.45 on O and 0.34 on O.", "energy_eV": {"HSE06": 24365.193}, "of_which_Kumagai_Oba_correction_eV": 0, "nearest_atoms": ["Sr 0.69 -1.37 1.07", "O -1.03 -0.05 0.08", "Sr 0.45 1.16 -1.50", "O -2.44 -0.36 0.24", "Hf -1.90 1.52 1.17", "O -0.78 -2.53 2.43", "O 1.26 -0.89 -2.19", "O 1.91 2.34 -0.11", "O 2.55 -0.26 0.14", "O -0.80 2.71 -2.82", "O 1.35 -0.38 3.15", "O 2.09 2.33 -2.83", "O 2.04 -2.88 2.42", "O -0.81 2.70 -0.11", "O 1.97 -2.96 -0.28", "O -0.96 -2.66 -0.29", "Hf -2.20 -1.64 -1.54", "O -1.70 0.11 -2.42", "O -1.27 0.27 2.81", "O -3.86 -0.41 -2.21", "O 1.94 -2.77 -2.76"], "next_state_found": {"method": "HSE06", "higher_by_eV": {"HSE06": 0.11}, "net_spin_μB": 2, "structure": "One Sr lies on a 7-fold site of Hf, with 8 O at 2.30 to 2.96 Å. One O lies between the sites, with 1 O at 1.44 Å, 2 Hf at 2.12 to 2.42 Å and 2 Sr at 2.49 to 2.50 Å. One Sr lies on a 7-fold site of Hf, with 8 O at 2.30 to 2.92 Å. A 3-fold site of O is empty, 1.88 Å from the Sr, 1.18 Å from the O and 2.15 Å from the Sr. Its largest moments, in μB, are 0.78 on O, 0.61 on O and 0.34 on O."}}, {"method": "HSE06", "charge": -1, "stable_for_fermi_levels_eV": [0.92, 1.14], "net_spin_μB": 1, "structure": "One Sr lies on a 7-fold site of Hf, with 8 O at 2.30 to 3.12 Å. One O lies between the sites, with 1 O at 1.45 Å, 2 Hf at 2.08 to 2.55 Å and 2 Sr at 2.38 to 2.51 Å. One Sr lies on a 7-fold site of Hf, with 8 O at 2.32 to 2.96 Å. A 3-fold site of O is empty, 1.95 Å from the Sr, 1.01 Å from the O and 2.12 Å from the Sr. Its largest moments, in μB, are 0.60 on O and 0.34 on O.", "energy_eV": {"HSE06": 24366.109}, "of_which_Kumagai_Oba_correction_eV": 0.259, "nearest_atoms": ["Sr 0.68 -1.37 1.05", "O -1.05 -0.04 0.11", "Sr 0.48 1.15 -1.49", "O -2.47 -0.31 0.19", "Hf -1.91 1.54 1.16", "O -0.79 -2.52 2.40", "O 1.27 -0.91 -2.21", "O 1.91 2.36 -0.11", "O 2.53 -0.25 0.12", "O -1.40 0.06 -2.51", "O 1.33 -0.39 3.14", "O -0.77 2.73 -2.82", "O 2.10 2.34 -2.84", "O 2.03 -2.88 2.40", "O 1.96 -2.95 -0.30", "O -0.81 2.70 -0.12", "O -0.98 -2.61 -0.35", "Hf -2.19 -1.51 -1.63", "O -1.29 0.28 2.81", "O 1.96 -2.77 -2.77"], "next_state_found": {"method": "HSE06", "higher_by_eV": {"HSE06": 0.07}, "net_spin_μB": 1, "structure": "One Sr lies on a 7-fold site of Hf, with 8 O at 2.31 to 3.09 Å. One O lies between the sites, with 1 O at 1.45 Å, 2 Hf at 2.09 to 2.54 Å and 2 Sr at 2.39 to 2.49 Å. One Sr lies on a 7-fold site of Hf, with 8 O at 2.24 to 3.06 Å. A 3-fold site of O is empty, 1.94 Å from the Sr, 1.03 Å from the O and 2.14 Å from the Sr. Its largest moments, in μB, are 0.54 on O and 0.42 on O."}}, {"method": "HSE06", "charge": -2, "stable_for_fermi_levels_eV": [1.14, 1.77], "net_spin_μB": 0, "structure": "One Sr lies on a 7-fold site of Hf, with 8 O at 2.31 to 3.12 Å. One O lies between the sites, with 1 O at 1.45 Å, 2 Hf at 2.08 to 2.54 Å and 2 Sr at 2.38 to 2.52 Å. One Sr lies on a 7-fold site of Hf, with 8 O at 2.24 to 3.02 Å. A 3-fold site of O is empty, 1.94 Å from the Sr, 1.02 Å from the O and 2.12 Å from the Sr.", "energy_eV": {"HSE06": 24367.25}, "of_which_Kumagai_Oba_correction_eV": 0.646, "nearest_atoms": ["Sr 0.69 -1.38 1.04", "O -1.05 -0.05 0.11", "Sr 0.47 1.18 -1.48", "O -2.47 -0.32 0.20", "Hf -1.91 1.53 1.16", "O 1.35 -0.70 -2.30", "O -0.78 -2.53 2.40", "O 1.92 2.36 -0.09", "O 2.56 -0.28 0.13", "O 1.35 -0.41 3.13", "O -0.78 2.74 -2.84", "O -1.42 0.07 -2.49", "O 1.95 -2.95 -0.31", "O 2.04 -2.89 2.39", "O 2.12 2.35 -2.84", "O -0.82 2.72 -0.10", "O -0.96 -2.63 -0.35", "Hf -2.18 -1.52 -1.62", "O -1.29 0.27 2.81"], "next_state_found": {"method": "HSE06", "higher_by_eV": {"HSE06": 0.11}, "net_spin_μB": 0, "structure": "One O lies between the sites, with 1 O at 1.45 Å and 3 Hf at 2.09 to 2.41 Å. One Sr lies on a 7-fold site of Hf, with 8 O at 2.31 to 3.06 Å. One O lies between the sites, with 2 Hf at 1.99 to 2.14 Å, 1 O at 2.44 Å and 2 Sr at 2.55 to 2.58 Å. One Sr lies on a 7-fold site of Hf, with 8 O at 2.24 to 3.08 Å. A 3-fold site of O is empty, 3.33 Å from the O, 1.80 Å from the Sr and 1.38 Å from the O. A 3-fold site of O is empty, 1.34 Å from the O, 3.47 Å from the Sr and 1.46 Å from the O. The two empty sites are 2.72 Å apart. Of the host's other atoms, these have drawn together: Hf–O from 3.25 to 2.70 Å."}}, {"method": "HSE06", "charge": -3, "stable_for_fermi_levels_eV": null, "net_spin_μB": 1, "structure": "One Sr lies on a 7-fold site of Hf, with 7 O at 2.31 to 2.46 Å. One Sr lies on a 7-fold site of Hf, with 8 O at 2.24 to 2.99 Å. Those two atoms are 3.59 Å apart. Of the host's other atoms, these have drawn together: O–Hf from 3.43 to 2.45 Å. Its largest moments, in μB, are 0.69 on O and 0.24 on O.", "energy_eV": {"HSE06": 24369.199}, "of_which_Kumagai_Oba_correction_eV": 1.22}, {"method": "HSE06", "charge": -4, "stable_for_fermi_levels_eV": [1.77, 6.08], "net_spin_μB": 0, "structure": "One O lies between the sites, with 3 Hf at 2.00 to 2.72 Å, 2 Sr at 2.30 to 2.58 Å and 3 O at 2.46 to 2.54 Å. One Sr lies on a 7-fold site of Hf, with 8 O at 2.25 to 3.00 Å. One Sr lies on a 7-fold site of Hf, with 7 O at 2.30 to 2.47 Å. A 3-fold site of O is empty, 1.05 Å from the O, 2.05 Å from the Sr and 1.91 Å from the Sr.", "energy_eV": {"HSE06": 24370.783}, "of_which_Kumagai_Oba_correction_eV": 1.881, "nearest_atoms": ["O 0.20 -0.64 0.86", "Sr -0.21 -0.93 -1.66", "Sr -0.39 1.58 0.75", "Hf 2.15 -1.10 0.85", "O -1.05 0.96 -2.56", "O -1.71 -2.15 -0.42", "O 1.07 2.75 2.12", "Hf -0.09 -0.98 3.19", "O -2.34 0.56 -0.16", "O 1.74 0.10 -2.57", "O 1.22 2.81 -0.61", "O -1.01 0.74 2.97", "O 1.21 -2.52 -0.44", "O 1.03 -2.59 2.12", "O -1.74 3.13 2.10", "O -1.82 -2.11 -3.11", "O -1.67 3.20 -0.61", "O 1.05 -2.49 -3.11", "O 1.76 -0.09 2.79", "O 2.87 0.68 0.08", "O -1.72 -2.01 2.06", "Hf -0.44 -3.28 0.78"]}], "search": {"charges_tried": [-8, -7, -6, -5, -4, -3, -2, -1, 0, 1, 2], "r2SCAN_relaxations_in_the_small_cell": 614, "r2SCAN_relaxations_in_the_main_cell": 86, "HSE06_relaxations": 78}, "host_crystal": {"lattice": "relaxed in r²SCAN", "primitive_cell_Å": ["0.0000 5.0304 0.0000", "0.0000 0.0000 5.0591", "5.2463 0.0000 0.0000"], "atoms_Å": ["Hf 0.1704 1.1720 0.0018", "Hf 5.0759 3.8585 2.5313", "Hf 2.4527 1.1720 2.5313", "Hf 2.7936 3.8585 0.0018", "O 0.6975 2.1630 1.8247", "O 4.5489 2.8675 4.3542", "O 1.9257 2.1630 4.3542", "O 3.3206 2.8675 1.8247", "O 1.2181 4.8348 3.7957", "O 4.0283 0.1956 1.2662", "O 1.4051 4.8348 1.2662", "O 3.8412 0.1956 3.7957"], "static_permittivity_in_r2SCAN_xx_yy_zz": [19.2, 23.7, 22.0], "supercells": {"small": {"atoms": 96, "nearest_image_Å": 10.5}, "main": {"atoms": 144, "nearest_image_Å": 12.4, "matrix": [[-2, 1, -1], [1, -2, -1], [-1, -2, 1]], "k_point": [0.188, 0.187, -0.25]}, "large": {"atoms": 312, "nearest_image_Å": 16}}}, "notes_on_the_results": {"notes_with_values_in_HSE06_unless_they_name_another_method": ["In HSE06 this host's cell holds several electrons about 0.5 eV under the conduction band even around isovalent Zr, so a level within 0.7 eV of that band may be partly the host's own.", "Sr_Hf–Sr_Hf(+2) has more bonds between the host's anions than at -4, so its further holes may be held by the rearranged host as much as by the defect.", "As the cell gives it, Sr_Hf–Sr_Hf would also take the charge -6 within 0.7 eV of the conduction band. That isn't counted, as those electrons may be the host's own, and so may those of any level as near to that band.", "Sr_Hf(+2) has more bonds between the host's anions than at -2, so its further holes may be held by the rearranged host as much as by the defect.", "Sr_Hf(+1) has more bonds between the host's anions than at -2, so its further holes may be held by the rearranged host as much as by the defect.", "As the cell gives it, Sr_Hf would also take the charge -4, -6 and -7 within 0.7 eV of the conduction band. That isn't counted, as those electrons may be the host's own, and so may those of any level as near to that band.", "Sr_Hf(-8) has a state in which atoms of the host have left their sites to take the further electrons, which isn't counted. It would lie under the more positive charges for a Fermi level above 5.94 eV.", "Sr_Hf(+2) has a state in which atoms of the host have joined or left their sites to take the further holes, which isn't counted. It would lie under the less positive charges for a Fermi level below 0.95 eV. The state that is given lies 0.62 eV above it.", "In HSE06 the host traps a hole by itself, 0.30 eV from the band's edge, so a further one that a defect holds no more than 0.05 eV deeper isn't counted."]}, "run_times": ["search of many r²SCAN relaxations, four at a time, in the small cell, 13 runs (96 atoms): 2,001 to 5,064 s each on 16 vCPUs (AMD EPYC, Intel Xeon).", "r²SCAN relaxation, in the main cell, 87 runs: 77 to 874 s each on 8 vCPUs (AMD EPYC, Intel Xeon).", "HSE06 band edges, in the primitive cell (12 atoms): 27 s on 32 vCPUs (AMD EPYC).", "r²SCAN band edges, in the primitive cell, 2 runs (12 atoms): 8 to 29 s each on 32 vCPUs (AMD EPYC).", "HSE06 relaxation, in the main cell, 79 runs: 7 to 38 s each on one H100.", "r²SCAN relaxation, in the large cell, 7 runs: 5 to 17 s each on one H100.", "PBE0 relaxation, in the main cell, 7 runs: 6 to 17 s each on one H100.", "PBE0 band edges, in the primitive cell (12 atoms): 25 s on 32 vCPUs (AMD EPYC)."]}